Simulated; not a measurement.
{"title": "CH₃* → CH₃(g), at a surface Ga atom on GaAs(001)-c(4×4)α", "sort": "desorption of a radical", "process": "epitaxy on GaAs from the vapour, or its doping, pretreatment or contamination", "equation": "CH₃* → CH₃(g)", "surface": "GaAs(001)-c(4×4)α: blocks of three Ga–As dimers on a whole layer of As. It is clean but for the reacting site. The site is the two atoms of one dimer (Ga and As), of which the first bears CH₃ and the second nothing. The step takes place at the first of those two atoms. That dimer is the middle one of its block. In the equation, * marks a group on the surface.", "series": [{"series": "desorption of a radical, as the face changes (reaction: CH₃* → CH₃(g); crystal: GaAs; cover of the other sites: none; other atom's group: nothing)", "what_changes": "the face", "here": "(001)-c(4×4)α, at a surface Ga atom"}, {"series": "desorption of a radical, as the reaction changes (crystal: GaAs; face: (001)-c(4×4)α; cover of the other sites: none; other atom's group: nothing; at a surface Ga atom)", "what_changes": "the reaction", "here": "CH₃* → CH₃(g)"}], "method": {"slab": "The slab has 8 atomic layers, and was built at the bulk's r²SCAN+rVV10 lattice constants. Its lowest two layers are held, as is the underside's ending of H on three dangling bonds in four. The top's reconstruction and cover were chosen, and weren't tested against others. For this record DFT relaxed all but the 28 held atoms of the slab's 78 (Ga₂₇As₃₅CH₁₅), in a periodic cell of 11.30 by 11.30 Å at 90° (1.28 nm²) that is 25 Å high.", "dft": "Plane-wave PAW DFT in our DFT code, with a cutoff of 510 eV (around which the plane waves fade out), a 2×2 mesh of k-points shifted from Γ by 0.5 and 0.5 of a step, Gaussian smearing of 0.02 eV and a dipole correction. Each gas is one molecule in a box, at the same cutoff. Structures were converged on r²SCAN+rVV10's own forces, to 0.03 eV/Å unless a doubt says otherwise, by our optimiser, in which a learned potential only chooses the next point. Each energy is then a single point with a search for lower electronic states, magnetic ones included. The values in HSE06-D3(BJ), rev-vdW-DF2 and RPBE are such single points on r²SCAN+rVV10's structures, and not those methods' own minima or saddles. RPBE has no dispersion term, so can put a state that dispersion binds, as it does a large adsorbed molecule, far too high.", "search": "Where a state's sites or forms were searched, that was done with the potential PET-MAD (PET-MAD-S 1.6, learned from r²SCAN without spin), with D3(BJ) added. DFT relaxed the lowest few, and its lowest is given, passing over any that were seen to have split or swapped atoms. A lower form may exist."}, "known_errors": ["Too few measurements were found to check this sort of step. Against the measured barrier to methyl's desorption from GaAs(001), whose face and coverage needn't be ours, r²SCAN+rVV10 was 0.37 eV too low (19% of its size). On the same structures the error was 0.26 eV (13%) in HSE06-D3(BJ), 0.36 eV (18%) in rev-vdW-DF2, 0.74 eV (38%) in RPBE.", "On our structures, mostly of non-metals, VASP's single points repeated 133 of r²SCAN+rVV10's barriers to 0.008 eV on average (1% of their mean size), and 159 reaction energies to 0.012 eV (1%). A finer k-mesh moved such values by under 0.01 eV on average (under 1%), and by 0.17 eV at most.", "Energies are electronic ones, extrapolated to no smearing, with no zero-point, thermal or entropy terms and no spin–orbit coupling. They hold for this slab and coverage, and the slab's size wasn't varied for this case."], "values": [{"quantity": "desorption energy", "definition": "The energy that it takes to break the Ga–C bond and carry the radical to the gas, with the surface relaxed before and after. No path between the two was calculated.", "eV": {"r²SCAN+rVV10": 1.86, "HSE06-D3(BJ)": 1.78, "rev-vdW-DF2": 1.96, "RPBE": 1.64}, "agreement": "The slab's 3 methods with dispersion agree on the sign, and span 0.18 eV, or 10% of r²SCAN+rVV10's value. RPBE, without dispersion, has the same sign as r²SCAN+rVV10."}], "notes": ["In HSE06-D3(BJ) the atoms' moments differ much from r²SCAN+rVV10's in the state “the surface before”."], "states": {"about": "All of these are r²SCAN+rVV10's, unless a key names another method. An atom's number is its place in the cell, and a bonded neighbour is any atom within about 1.3 times the sum of the covalent radii, which at a saddle can be a mere contact. Bader's charges are left out where their basins were doubtful, and on a slab with covalent bonds between like atoms, where their signs can mislead. Löwdin's are on another scale, and are too positive by the electrons that their orbitals miss, as their mean shows. Atoms' moments are Hirshfeld's. A slab's gap and edges are those of the whole thin slab at its k-points, surface states and underside included, so they aren't the material's own. Those points omit Γ, so they can overstate even the slab's gap, and serve only to compare states. Where a molecule has no bound empty level, its LUMO is a state of its box. The dipole is the whole cell's, and is positive where its positive end is on top.", "each": [{"state": "the surface before", "formula": "Ga₂₇As₃₅CH₁₅", "forms_relaxed_by_dft": 2, "bonded_neighbours_Å": {"Ga4": "C75 1.96, As10 2.50, As11 2.50, As6 2.56", "C75": "H76 1.09, H77 1.09, H78 1.09, Ga4 1.96"}, "loewdin_charges_e": {"Ga4": 0.32, "C75": -0.74, "mean of all atoms": 0.03}, "gap_eV": {"r²SCAN+rVV10": 0.0, "HSE06-D3(BJ)": 0.06}, "dipole_e_Å": -0.41, "positions_Å": "Ga4 6.35 6.35 16.79; As6 8.16 8.16 16.75; As10 7.08 4.38 15.45; As11 4.38 7.08 15.45; C75 5.90 5.89 18.65; H76 5.13 5.12 18.66; H77 6.78 5.52 19.17; H78 5.53 6.78 19.17"}, {"state": "the surface after", "formula": "Ga₂₇As₃₅H₁₂", "forms_relaxed_by_dft": 2, "bonded_neighbours_Å": {"Ga4": "As10 2.40, As11 2.40, As6 2.47"}, "loewdin_charges_e": {"Ga4": 0.25, "mean of all atoms": 0.03}, "gap_eV": {"r²SCAN+rVV10": 1.15, "HSE06-D3(BJ)": 1.6}, "band_edges_from_the_vacuum_eV": {"r²SCAN+rVV10": {"highest_filled": -4.95, "lowest_empty": -3.79}, "HSE06-D3(BJ)": {"highest_filled": -5.14, "lowest_empty": -3.54}}, "dipole_e_Å": -0.17, "positions_Å": "Ga4 6.51 6.51 16.16; As6 8.20 8.20 16.77; As10 7.14 4.30 15.46; As11 4.30 7.14 15.46"}, {"state": "CH₃ in the gas", "formula": "CH₃", "bonded_neighbours_Å": {"C1": "H4 1.08, H3 1.08, H2 1.08"}, "loewdin_charges_e": {"C1": -0.48, "mean of all atoms": 0.04}, "moments_muB": {"molecule": 1.0, "C1": 0.82}, "homo_lumo_gap_eV": {"r²SCAN+rVV10": 3.84, "HSE06-D3(BJ)": 4.4}}]}, "run_times": ["relaxations with the learned potential PET-MAD and D3(BJ), 2 runs (74 to 78 atoms): 27 to 33 s each on 8 vCPUs (Intel Xeon).", "r²SCAN+rVV10 relaxation in our DFT code, with the learned potential PET-MAD choosing the steps, 4 runs (74 to 78 atoms): 56 to 373 s each on 16 vCPUs (AMD EPYC, Intel Xeon).", "r²SCAN+rVV10 single point in our DFT code, with a search for lower electronic states, 4 runs (74 to 78 atoms): 168 to 343 s each on 16 vCPUs (AMD EPYC, Intel Xeon).", "rev-vdW-DF2 single point in our DFT code, with a search for lower electronic states, 2 runs (74 to 78 atoms): 116 to 363 s each on 16 vCPUs (AMD EPYC, Intel Xeon).", "RPBE single point in our DFT code, with a search for lower electronic states, 2 runs (74 to 78 atoms): 168 to 278 s each on 16 vCPUs (Intel Xeon).", "HSE06-D3(BJ) single point in our DFT code, with a search for lower electronic states (78 atoms): 2,390 s on 32 vCPUs (Intel Xeon).", "HSE06-D3(BJ) single point in our DFT code, with a search for lower electronic states (74 atoms): 2,201 s on 16 vCPUs (Intel Xeon).", "r²SCAN+rVV10 relaxation of a molecule in our DFT code, with the learned potential PET-MAD choosing the steps (4 atoms): 38 s on 8 vCPUs (AMD EPYC).", "r²SCAN+rVV10 single point of a molecule in our DFT code, with a search for lower electronic states (4 atoms): 19 s on 8 vCPUs (AMD EPYC).", "rev-vdW-DF2 single point of a molecule in our DFT code, with a search for lower electronic states (4 atoms): 12 s on 8 vCPUs (AMD EPYC).", "RPBE single point of a molecule in our DFT code, with a search for lower electronic states (4 atoms): 8 s on 8 vCPUs (AMD EPYC).", "HSE06-D3(BJ) single point of a molecule in our DFT code, with a search for lower electronic states (4 atoms): 12 s on 8 vCPUs (AMD EPYC).", "ωB97M-V single point of a molecule in our DFT code, with a search for lower electronic states (4 atoms): 27 s on 8 vCPUs (AMD EPYC)."]}